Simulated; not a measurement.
{"defect": "a dangling bond on Si, backed by three Si (a centre of the Pb family)", "passivant": "O", "place": "0.8 Å into the Si₀.₇₅Ge₀.₂₅ from interface 2, strained Si₀.₇₅Ge₀.₂₅(110) under SiO₂", "stack": "SiO₂ on strained Si₀.₇₅Ge₀.₂₅(110)", "series": ["one dangling bond's passivants (at H124, a dangling bond on Si, backed by three Si (a centre of the Pb family)) in a stack of SiO₂ on strained Si₀.₇₅Ge₀.₂₅(110), by the passivant", "O on the dangling bonds in a stack of SiO₂ on strained Si₀.₇₅Ge₀.₂₅(110)"], "model": "The clean cell has 231 atoms and is 10.9 × 11.5 Å in the plane. It repeats 19 Å of Si₀.₇₅Ge₀.₂₅ and 12 Å of amorphous SiO₂, with no vacuum. In the plane the Si₀.₇₅Ge₀.₂₅ has r²SCAN's lattice constant of Si (a = 5.444 Å). The alloy has its share of Ge in each plane, at random, but its atoms that bond to the film's anions are all Si, and so are those that bear H. Its band edges are those of a 16-atom cell, which in r²SCAN lay within 0.06 eV (about 10% of the gap) of the mean of six random 64-atom ones. The film is one small, fully bonded network of about 2.3 g/cm³, which stands in for the glass. The channel's atoms with one, two and three bonds to O number 10, 1 and 0 at interface 1, and 10, 0 and 0 at interface 2. The cell has the bonds of a model of SiO₂ on Si(110). That is one of 48 networks that were annealed by switching bonds under a model of springs, with six H atoms on chosen sorts of site. The learned potential PET-MAD relaxed the lowest, and r²SCAN chose among eight for a low energy, a clean gap, a small field in the channel and a usual density. The cell was aged until 47 anneals and pushes with PET-MAD proposed nothing that r²SCAN put 0.01 eV lower. r²SCAN then relaxed its atoms and its period. A real interface has many local structures, and this is only one.", "method": "Plane-wave PAW DFT in our DFT code, with waves that fade out about a cutoff of 510 eV and end at 561, the one k-point (¼, ¼, ¼) and 0.01 eV of Gaussian smearing. The meta-GGA r²SCAN and the screened hybrid HSE06 each relaxed all the atoms, at a fixed lattice. The learned potential PET-MAD, which knows no charge, relaxed 10 starts of the bare defect and 40 with the passivant, and proposed their forms. Rough neutral single points, and then the relaxed states' orbitals, suggested which charges could be stable with the Fermi level between about -1.6 and 2.5 eV on HSE06's scale below. No charge past ±4 was tried, nor past ±2 in a cell that differs from the clean one only by an O atom or an added H. r²SCAN relaxed the likeliest forms, and any that were built by rule, with the charge +1, 0 or −1 when bare and +1, 0 or −1 with the passivant. In each charge that the passivated one held, it also relaxed any new form among the lowest two that another learned potential found from those forms and 32 or more distortions. For the passivated defect that search had two rounds, whose starts and forms are counted together, repeats included. The second had more and other distortions, and handed up to twice as many forms to r²SCAN. HSE06 relaxed the lowest of them, and further starts. Each charge's lowest state was then solved again with a free spin and a search for lower electronic states. A charge counts only if it stays at the defect, and its periodic images are removed by this study's own solution of Komsa and Pasquarello's model for layered dielectrics. The single points are only of the charges that HSE06 holds. So small a cell can't show a shallow level. A layer's band edges are calculated apart, in the same functional on a k-mesh, and lined up by the potential at its inner atoms. They are the bulk material's, and lack a thin layer's confinement, though a monolayer's are those of the lone sheet. A crystal's have r²SCAN's shift from spin–orbit coupling, which nothing else has, and a glass's lie in the tails of its bands. No energy has vibrations or temperature.", "known_errors": "Against 10 measured activation energies of H₂'s reaction with dangling bonds and of the H's loss, with zero-point terms, HSE06 was 0.35 eV off on average (16% of their size). That missed our marks, but beat predicting no change between like cases. The others' mean misses were: HISS 0.36 eV (17%), r²SCAN 0.39 eV (18%). At the Si and Ge of a channel, its barriers counted from H₂ in the gas were on average 0.33 eV too low (21%), and its energies to free an H atom 0.48 eV too high (18%). Some of the measured barriers count from H₂ dissolved in the oxide, which could move that first error by 0.1 eV (6%) either way. Those are all in Si, SiGe, SiC or SiO₂, and no other material's, passivant's or step's energy was checked. r²SCAN's anharmonic X–H stretches were on average 2.6% from 12 measured ones, some of them on free surfaces. That failed our check, as it did no better between like cases than predicting no change. Against 10 measured levels of dangling bonds at Si and SiC under SiO₂, HSE06 was 0.58 eV off on average (28% of the gap). That failed our check, as it did no better between like cases than predicting no change. On Si its +1/0 levels were on average 0.31 eV too low (28%), and its 0/−1 levels 0.13 eV too high (12%). On SiC those of a C adatom over a second-layer C, which may not be the measured centre, were 2.01 eV too high (62%). Against 46 measured levels of main-group defects in bulk crystals, placed in the middle of such stacks' channels, HSE06 gave a value for 43, and was 0.13 eV off on average (7% of the gap). That missed our marks, but beat predicting no change between like cases. Against 24 measured levels of transition metals placed likewise, HSE06 was 0.18 eV off on average (13% of the gap). That passed our check. Against 9 measured levels in insulators, which are less surely assigned, HSE06 gave a value for 7, and was 0.54 eV off on average (8% of the insulator's calculated gap), mostly too low. That missed our marks, but beat predicting no change between like cases. Against 36 measured valence offsets at insulators, HSE06 was 0.73 eV off on average (36% of their size), mostly too low. That missed our marks, but beat predicting no change between like cases. HSE06's isotropic hyperfine couplings were a median of 22% from 9 measured ones. That missed our marks, but beat predicting no change between like cases. A 4×4 k-mesh moved r²SCAN's formation energies of seven defects by up to 0.03 eV (about 1%) in a stack on Si that is 12 Å wide, and a Si vacancy's by 0.18 eV (about 5%) in one of 11 Å. The search for forms had one round unless the method says two, and it can miss a lower one, above all in a glass. After one round, a harder search put some charge over 0.1 eV lower in r²SCAN in 18 of 70 random defects, by 0.55 eV on average (19% of those formation energies) and up to 1.3. After two, a third round did so in 8 of 50 others, by 0.47 eV on average (23% of those formation energies) and up to 1.0. A state with fewer than two unpaired electrons had our DFT code's light search for lower electronic states, and its standard one lowered none of 180 such states. In 139 defects, VASP's r²SCAN levels on the same structures differed by 0.02 eV on average (0.8% of the first layer's HSE06 gap). In 73 cases drawn at random, a wider search from another seed found a passivated form over 0.1 eV lower in r²SCAN for 21, by up to 3.44 eV (74% of its binding energy). In 69 cases, VASP's r²SCAN binding energy on the same structures differed by 0.03 eV on average (0.5%).", "notes": ["The stack was built round an H atom at this site, so a larger passivant may have less room than one that was there as the insulator grew.", "In each charge the search preferred forms in which the passivant stays as a cap on that atom. One with other bonds can be lower.", "In HSE06 the passivant isn't only a cap, as it also bonds to other atoms: in charge +1 and 0, Si4; in charge −1, Si135. Such a charge's energies aren't those of one bond.", "Where a charge has rebonded, that goes into its binding and reaction energies too.", "At a level outside the gap of Si₀.₇₅Ge₀.₂₅, one of the two charges would in time give its carrier to those bands. It stays at the defect here, since this thin cell's gap is wider or its own atoms hold it.", "With the passivant: In HSE06's charge +1 and 0 every held start rebonded, so that the defect left the site at which it was made, or spread into the glass. A level to a charge that stayed includes that rearrangement, which needn't be undone when the carrier returns.", "With the passivant: In r²SCAN charge −1 lies 0.26 eV lower, by its relaxation alone, once the defect has moved to a site nearby, which isn't counted here."], "conventions": "Edges, levels and orbitals count from each functional's own valence edge of Si₀.₇₅Ge₀.₂₅, where that layer comes nearest to the bare defect. A built-in field makes that edge vary with depth, which moves any energy that changes the charge. A binding energy is what it takes to remove the passivant, and a reaction energy is negative where passivation gives energy off. An energy at an edge or at mid-gap has the Fermi level there in Si₀.₇₅Ge₀.₂₅, and each defect in its lowest held charge. Atoms keep their numbers in the clean stack, added ones follow those, and z runs across the layers. Each near atom is at its periodic image nearest the defect, so a bond may cross the cell's edge. An IAO charge is an atom's charge in our DFT code's intrinsic atomic orbitals.", "band_edges_eV": {"HSE06": {"Si₀.₇₅Ge₀.₂₅": {"valence": 0.0, "conduction": 0.9}, "amorphous SiO₂": {"valence": -3.87, "conduction": 3.61}}, "HISS": {"Si₀.₇₅Ge₀.₂₅": {"valence": 0.0, "conduction": 1.16}, "amorphous SiO₂": {"valence": -4.39, "conduction": 4.16}}, "TASK": {"Si₀.₇₅Ge₀.₂₅": {"valence": 0.0, "conduction": 0.82}, "amorphous SiO₂": {"valence": -3.63, "conduction": 4.87}}, "r²SCAN": {"Si₀.₇₅Ge₀.₂₅": {"valence": 0.0, "conduction": 0.55}, "amorphous SiO₂": {"valence": -3.26, "conduction": 3.1}}, "G₀W₀ from HSE06, in the bulk crystal, on HSE06's scale, with no like correction to the defect's levels": {"known_error": "G₀W₀'s edges aren't shown to be better than the hybrids'. It has no vertex terms or vibrations, its gap of Si is 1.41 eV, or 26% over the 1.12 measured at room temperature, and a start from r²SCAN made seven crystals' gaps 6 to 15% narrower.", "Si₀.₇₅Ge₀.₂₅": {"valence": -0.55, "conduction": 0.61}}}, "binding_energy_eV": {"against a free O atom": {"with both in charge +1": {"HSE06": 6.09, "HISS": 6.21, "r²SCAN": 6.31}, "with both in charge 0": {"HSE06": 5.73, "HISS": 5.82, "r²SCAN": 6.03}, "with both in charge −1": {"HSE06": 5.18, "HISS": 5.24, "r²SCAN": 5.51}, "at the valence edge": {"HSE06": 6.05, "HISS": 6.21, "r²SCAN": 6.08}, "at mid-gap": {"HSE06": 5.73, "HISS": 5.82, "r²SCAN": 6.03}, "at the conduction edge": {"HSE06": 5.69, "HISS": 5.82, "r²SCAN": 6.03}}}, "reaction_energy_at_mid-gap_eV": {"exchanging atoms with O₂ molecules": {"HSE06": -3.02, "HISS": -3.29, "r²SCAN": -3.2}, "from H₂O, giving off H₂": {"HSE06": -0.4, "HISS": -0.53, "r²SCAN": -0.71}}, "effect on the gap of Si₀.₇₅Ge₀.₂₅": {"bare, it has a deep level in the gap; with the passivant, it has a deep level in the gap, with a charge that has rebonded": ["HSE06", "HISS", "TASK"], "bare, it is neutral across the gap; with the passivant, it has a deep level in the gap, with a charge that has rebonded": ["r²SCAN"]}, "lowest_held_charges_as_the_Fermi_level_rises_through_that_gap": {"bare": {"HSE06": ["0", "−1"], "HISS": ["+1", "0"], "TASK": ["0", "−1"], "r²SCAN": ["0"]}, "passivated": {"HSE06": ["+1", "0"], "HISS": ["+1", "0"], "TASK": ["+1", "0"], "r²SCAN": ["+1", "0"]}}, "charge_transition_levels_eV": {"bare": {"+1/0": {"HSE06": -0.04, "HISS": 0.02, "TASK": -0.26, "r²SCAN": -0.23}, "0/−1": {"HSE06": 0.85, "HISS": 1.17, "TASK": 0.77, "r²SCAN": 0.62}}, "passivated": {"+1/0": {"HSE06": 0.32, "HISS": 0.41, "TASK": 0.11, "r²SCAN": 0.06}, "0/−1": {"HSE06": 1.4, "HISS": 1.76, "TASK": 1.18, "r²SCAN": 1.14}}}, "agreement_of_the_functionals": {"spread_of_the_binding_energy_at_mid-gap": "0.30 eV, or 5% of HSE06's binding energy", "all_give_the_reaction_with_the_elements_one_sign": true}, "bare_at_mid-gap_in_HSE06": [{"charge": "0", "net_spin_moment_mu_B": 1, "atoms": [{"atom": "Si8", "bonds_angstrom": {"Si19": 2.323, "Si4": 2.329, "Si9": 2.335}, "bond_angles_degrees": [109.1, 110.1, 116.6], "iao_charge": -0.09, "iao_charge_in_the_clean_stack": 0.01}], "largest_move_of_a_host_atom_angstrom": {"within 5 Å": 0.05, "beyond": 0.05}, "hirshfeld_spins": {"Si8": 0.55}, "hyperfine_couplings_MHz": [{"atom": "Si8", "isotope": "Si-29", "isotropic": -291.6, "principal_values": [-430.7, -222.7, -221.3]}, {"atom": "Si13", "isotope": "Si-29", "isotropic": -31.0, "principal_values": [-39.4, -27.5, -26.1]}, {"atom": "Ge17", "isotope": "Ge-73", "isotropic": -17.1, "principal_values": [-21.1, -15.4, -14.9]}, {"atom": "Si19", "isotope": "Si-29", "isotropic": 11.1, "principal_values": [9.9, 10.3, 13.0]}], "localised_orbitals": [{"eV": -0.23, "spin": "up", "filling": 1.0, "share_on_the_near_atoms": 0.58, "largest_shares": {"Si8": 0.28, "Ge35": 0.04}}, {"eV": 1.17, "spin": "down", "filling": 0.0, "share_on_the_near_atoms": 0.67, "largest_shares": {"Si8": 0.34}}], "included_correction_for_periodic_images_eV": 0.0}], "passivated_in_HSE06": [{"charge": "+1", "net_spin_moment_mu_B": 0, "atoms": [{"atom": "O232", "bonds_angstrom": {"Si8": 1.591, "Si4": 1.658}, "bond_angles_degrees": [132.6], "iao_charge": -0.86}, {"atom": "Si8", "bonds_angstrom": {"O232": 1.591, "Si19": 2.281, "Si9": 2.304}, "bond_angles_degrees": [113.9, 116.1, 127.8], "iao_charge": 0.8, "iao_charge_in_the_clean_stack": 0.01}, {"atom": "Si4", "bonds_angstrom": {"O216": 1.626, "O232": 1.658, "Si3": 2.318, "Si13": 2.434}, "bond_angles_degrees": [99.6, 103.3, 111.3, 112.2, 113.8, 115.3], "iao_charge": 1.0, "iao_charge_in_the_clean_stack": 0.53}], "new_bonds_angstrom": {"Si4–O232": 1.66, "Si8–O232": 1.59}, "broken_bonds_angstrom": {"Si4–Si8": 2.98}, "largest_move_of_a_host_atom_angstrom": {"within 5 Å": 0.52, "beyond": 0.17}, "localised_orbitals": [{"eV": 0.6, "spin": "both", "filling": 0.0, "share_on_the_near_atoms": 0.68, "largest_shares": {"Si8": 0.38}}], "included_correction_for_periodic_images_eV": 0.03}, {"charge": "0", "net_spin_moment_mu_B": 1, "atoms": [{"atom": "O232", "bonds_angstrom": {"Si8": 1.621, "Si4": 1.624}, "bond_angles_degrees": [142.3], "iao_charge": -0.88}, {"atom": "Si8", "bonds_angstrom": {"O232": 1.621, "Si9": 2.302, "Si19": 2.304}, "bond_angles_degrees": [108.8, 114.6, 115.7], "iao_charge": 0.51, "iao_charge_in_the_clean_stack": 0.01}, {"atom": "Si4", "bonds_angstrom": {"O232": 1.624, "O216": 1.638, "Si3": 2.318, "Si13": 2.431}, "bond_angles_degrees": [97.2, 103.3, 111.6, 112.8, 114.2, 116.3], "iao_charge": 1.01, "iao_charge_in_the_clean_stack": 0.53}], "new_bonds_angstrom": {"Si4–O232": 1.62, "Si8–O232": 1.62}, "broken_bonds_angstrom": {"Si4–Si8": 3.07}, "largest_move_of_a_host_atom_angstrom": {"within 5 Å": 0.48, "beyond": 0.09}, "hirshfeld_spins": {"Si8": 0.52}, "hyperfine_couplings_MHz": [{"atom": "Si8", "isotope": "Si-29", "isotropic": -434.5, "principal_values": [-566.0, -370.6, -366.8]}, {"atom": "O232", "isotope": "O-17", "isotropic": -30.4, "principal_values": [-42.5, -24.7, -23.9]}, {"atom": "Si9", "isotope": "Si-29", "isotropic": -25.8, "principal_values": [-37.1, -22.0, -18.3]}, {"atom": "Ge17", "isotope": "Ge-73", "isotropic": -27.3, "principal_values": [-31.9, -25.4, -24.7]}], "localised_orbitals": [{"eV": -0.06, "spin": "up", "filling": 1.0, "share_on_the_near_atoms": 0.66, "largest_shares": {"Si8": 0.39, "Si9": 0.07}}], "included_correction_for_periodic_images_eV": 0.0, "near_atoms_angstrom": {"Si8": [0.25, -0.72, 0.27], "O232": [-0.25, 0.72, -0.27], "Si4": [-1.37, 1.87, 0.0], "Si19": [1.3, -0.43, 2.3], "Si9": [-1.34, -2.38, 0.19], "O192": [-1.62, -0.4, -2.59], "O216": [-2.19, 1.93, -1.41], "O219": [2.79, 1.37, -0.95], "O184": [-2.17, -2.54, -1.22], "O200": [2.86, -2.08, -0.88], "Si3": [0.11, 3.65, 0.25], "O196": [1.04, 1.99, -2.92], "Si152": [-2.21, 1.09, -2.81], "Si13": [-2.76, 1.59, 1.97], "Si135": [2.1, 2.54, -1.84], "O169": [1.21, -2.14, -2.91], "O173": [1.33, 3.57, -0.86], "Si7": [0.09, -4.19, 0.2], "Ge20": [2.68, -2.33, 2.35]}}, {"charge": "−1", "net_spin_moment_mu_B": 0, "atoms": [{"atom": "O232", "bonds_angstrom": {"Si8": 1.607, "Si135": 1.839}, "bond_angles_degrees": [148.0], "iao_charge": -0.91}, {"atom": "Si8", "bonds_angstrom": {"O232": 1.607, "Si4": 2.309, "Si19": 2.394, "Si9": 2.442}, "bond_angles_degrees": [94.3, 98.9, 109.0, 109.4, 115.7, 128.7], "iao_charge": 0.57, "iao_charge_in_the_clean_stack": 0.01}], "new_bonds_angstrom": {"Si8–O232": 1.61, "Si135–O232": 1.84}, "largest_move_of_a_host_atom_angstrom": {"within 5 Å": 0.61, "beyond": 0.33}, "included_correction_for_periodic_images_eV": 0.08}], "higher_forms_with_the_passivant": {"charge −1": {"r²SCAN": [{"eV_higher": 0.16, "net_spin_moment_mu_B": 0, "new_bonds_angstrom": {"Si8–O232": 1.56}}]}}, "run_times": ["r²SCAN relaxation in our DFT code, 4 runs (230 to 231 atoms): 51 to 167 s each on 16 vCPUs (AMD EPYC).", "search of the defect's forms with the learned potential PET-MAD, 3 runs (230 to 231 atoms): 148 to 273 s each on 16 vCPUs (AMD EPYC, Intel Xeon).", "r²SCAN single point with a search for lower states in our DFT code, 4 runs (230 to 231 atoms): 142 to 270 s each on 16 vCPUs (AMD EPYC, Intel Xeon).", "r²SCAN rough single points on the proposed forms in our DFT code, 3 runs (230 to 231 atoms): 83 to 101 s each on 16 vCPUs (AMD EPYC, AMD EPYC 9755, Intel Xeon 6975P-C).", "HSE06 relaxation in our DFT code (231 atoms): 279 s on 16 vCPUs (AMD EPYC).", "HSE06 single point with a search for lower states in our DFT code, 4 runs (230 to 231 atoms): 31 to 38 s each on one H200.", "HSE06 relaxation in our DFT code, 3 runs (230 atoms): 19 to 24 s each on one H200.", "HISS single point with a search for lower states in our DFT code, 4 runs (230 to 231 atoms): 48 to 65 s each on one H200.", "TASK single point with a search for lower states in our DFT code, 4 runs (230 to 231 atoms): 124 to 310 s each on 16 vCPUs (AMD EPYC, Intel Xeon).", "r²SCAN relaxation in our DFT code, 7 runs (231 atoms): 11 to 21 s each on one H100.", "relaxations with a learned potential, and not DFT, 6 runs (231 atoms): 7 to 15 s each on one shared H100.", "r²SCAN single point with a search for lower states in our DFT code, 3 runs (231 atoms): 13 to 17 s each on one H100.", "HSE06 relaxation in our DFT code, 4 runs (231 atoms): 15 to 23 s each on one H100.", "HSE06 single point with a search for lower states in our DFT code, 3 runs (231 atoms): 34 to 45 s each on one H100.", "HISS single point with a search for lower states in our DFT code, 3 runs (231 atoms): 51 to 58 s each on one H100.", "TASK single point with a search for lower states in our DFT code, 3 runs (231 atoms): 12 to 19 s each on one H100."]}